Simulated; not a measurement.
{"formula": "Ba2PtAu3In4", "space_group": "P-4m2", "property": "Mössbauer parameters", "of": {"nucleus": "197Au"}, "method": {"name": "r²SCAN", "program": "dft", "known_error": "Those of linear gold(I) were 11 to 38% too small, and those of square-planar gold(III) up to 1.9 mm/s off, most of all where the measured one is near zero."}, "notes": ["Spin–orbit coupling is left out, which can move the gradients at and beside Pt, Au and In. In our tests it moved some heavy elements' by next to nothing, and Bi's in Bi₂Se₃ by over half.", "The line was fitted to shifts from −1.47 to +2.45 mm/s, so one outside that range may be further off."], "caution": "Some of these results are doubtful; see the notes after them.", "structure": {"cell": {"a": 4.858, "c": 11.003}, "sites": [["Ba", "2g", 0, 0.5, 0.239], ["Pt", "1a", 0, 0, 0], ["Au", "1b", 0.5, 0.5, 0], ["Au", "2g", 0, 0.5, 0.6328], ["In", "1c", 0.5, 0.5, 0.5], ["In", "1d", 0, 0, 0.5], ["In", "2g", 0, 0.5, 0.8853]], "relaxed_in": "r²SCAN", "starting_structure": "a calculated one from the Alexandria database"}, "values": {"sites": {"Au1": {"isomer_shift_mm_per_s": null, "quadrupole_splitting_mm_per_s": 1.49, "Vzz_1e21_V_per_m2": 14.1, "asymmetry": 0, "Vzz_axis": "along c"}, "Au2": {"isomer_shift_mm_per_s": null, "quadrupole_splitting_mm_per_s": -0.27, "Vzz_1e21_V_per_m2": -2.5, "asymmetry": 0.07, "Vzz_axis": "along c (towards a neighbouring In)"}}}, "ground_state": {"method": "r²SCAN", "program": "dft", "energy_above_hull_meV_per_atom": 26, "magnetic_order": "none"}, "notes_on_the_results": {"notes": ["The parameters are for atoms at rest. Velocities are for the γ ray of 77.3 keV. The splitting has the sign of eQVzz, for the ground level's tabulated quadrupole moment Q of +547 mb (Stone, IAEA, INDC(NDS)-0833, 2021). A site's number counts its element's sites in the structure's order.", "At Au1 the isomer shift comes out as +4.17 mm/s.", "At Au2 the isomer shift comes out as +4.13 mm/s.", "At Au2, a coarser mesh of k-points changes the quadrupole splitting by 0.02 mm/s.", "By Löwdin's projections in the DFT code, Au1's d orbitals hold 9.66 electrons, and dxy + dx²−y² − (dxz + dyz)/2 − dz² is −0.01, with z along the axis of Vzz; Au2's d orbitals hold 9.64 electrons, and dxy + dx²−y² − (dxz + dyz)/2 − dz² is −0.01, with z along the axis of Vzz. These counts move charge from anions to cations, so they compare only between sites with like neighbours, and to about 0.03 electron. A positive imbalance makes Vzz more positive, but uneven p orbitals, which aren't counted, often outweigh it.", "The isomer shift is against a source in Pt, from the density at the nucleus by a straight line that is fitted to the measured shifts of 12 sites. It misses those by nearly a fifth of their range, so the shift isn't given as a value."]}, "run_times": {"this_property": ["r²SCAN single point with electric field gradients (10 atoms, 1,440 k-points): 96 s on 4 vCPUs (Intel Xeon).", "r²SCAN single point with electric field gradients on a coarser k-mesh as a check (10 atoms, 726 k-points): 58 s on 4 vCPUs (Intel Xeon).", "r²SCAN single point (10 atoms, 384 k-points): 47 s on 4 vCPUs (AMD EPYC).", "Together these used 13 vCPU-minutes."]}}